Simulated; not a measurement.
{"series": "Responses to fields and strains: Wurtzites with 8 B on cation sites, in a cell of 48 formula units, as a film at -1% strain", "what_changes": "the host", "about": "These values are gathered from the members' own records, and the series may have further members that aren't given here. A pair of members is compared in the methods that have both. The methods disagree on it if two put it in opposite orders, each by more than any stated margin, and it's otherwise too close to tell if one is within that margin. Signs are counted likewise. A percentage is null where the mean size is within the margin. Agreement between methods doesn't show that they're right.", "quantities": [{"quantity": "the wurtzite phase's static permittivity along c", "methods_and_checks": [{"for": ["AlN", "Al0.67Sc0.33N"], "about": "DFT, for one domain at 0 K, from structures that the learned potential PET-MAD proposed. Each functional has its own relaxations. Against measurements, the static permittivity of stress-free cells in r²SCAN+rVV10 had errors of −35 to +15% (9 values) in AlN and its alloys."}, {"for": ["GaN"], "about": "DFT, for one domain at 0 K, from structures that the learned potential PET-MAD proposed. Each functional has its own relaxations. Against measurements, the static permittivity of stress-free cells in r²SCAN+rVV10 had errors of +0 to +1% (2 values) in GaN."}], "members": [{"member": "AlN", "r²SCAN+rVV10": 10.2, "r²SCAN": 10.4, "PBEsol": 10.46, "LDA": 10.1}, {"member": "GaN", "r²SCAN+rVV10": 11.56, "r²SCAN": 11.58, "PBEsol": 12.27, "LDA": 12.14}, {"member": "Al0.67Sc0.33N", "r²SCAN+rVV10": 15.86, "r²SCAN": 15.96, "PBEsol": 17.2, "LDA": 16.8}], "agreement": {"margin": 0.05, "all methods": {"on_each_member's_sign": {"agree": 3, "disagree": 0}, "on_each_pair's_order": {"agree": 3, "disagree": 0}}, "r²SCAN against r²SCAN+rVV10": {"on_each_member's_sign": {"agree": 3, "disagree": 0}, "on_each_pair's_order": {"agree": 3, "disagree": 0}, "mean_difference": 0.107, "mean_absolute_difference_as_percent_of_the_mean_size": 0.9, "mean_absolute_difference_in_changes_between_members_as_percent_of_their_mean_size": 3.2}, "PBEsol against r²SCAN+rVV10": {"on_each_member's_sign": {"agree": 3, "disagree": 0}, "on_each_pair's_order": {"agree": 3, "disagree": 0}, "mean_difference": 0.77, "mean_absolute_difference_as_percent_of_the_mean_size": 6.1, "mean_absolute_difference_in_changes_between_members_as_percent_of_their_mean_size": 19.1}, "LDA against r²SCAN+rVV10": {"on_each_member's_sign": {"agree": 3, "disagree": 0}, "on_each_pair's_order": {"agree": 3, "disagree": 0}, "mean_difference": 0.473, "mean_absolute_difference_as_percent_of_the_mean_size": 4.3, "mean_absolute_difference_in_changes_between_members_as_percent_of_their_mean_size": 18.4}}}, {"quantity": "the wurtzite phase's e33, in C/m²", "methods_and_checks": [{"for": ["AlN", "Al0.67Sc0.33N"], "about": "DFT, for one domain at 0 K, from structures that the learned potential PET-MAD proposed. Each functional has its own relaxations. Against measurements, the constants e of stress-free cells in r²SCAN+rVV10 had errors of −13 to +24% (14 values) in AlN and its alloys."}, {"for": ["GaN"], "about": "DFT, for one domain at 0 K, from structures that the learned potential PET-MAD proposed. Each functional has its own relaxations. This quantity wasn't checked against measurements in GaN."}], "members": [{"member": "AlN", "r²SCAN+rVV10": 0.75, "r²SCAN": 0.59, "PBEsol": 1.05, "LDA": 1.16}, {"member": "GaN", "r²SCAN+rVV10": -0.04, "r²SCAN": -0.05, "PBEsol": -0.15, "LDA": -0.35}, {"member": "Al0.67Sc0.33N", "r²SCAN+rVV10": 2.13, "r²SCAN": 2.0, "PBEsol": 2.31, "LDA": 2.51}], "agreement": {"margin": 0.015, "all methods": {"on_each_member's_sign": {"agree": 3, "disagree": 0}, "on_each_pair's_order": {"agree": 3, "disagree": 0}}, "r²SCAN against r²SCAN+rVV10": {"on_each_member's_sign": {"agree": 3, "disagree": 0}, "on_each_pair's_order": {"agree": 3, "disagree": 0}, "mean_difference": -0.1, "mean_absolute_difference_as_percent_of_the_mean_size": 10.3, "mean_absolute_difference_in_changes_between_members_as_percent_of_their_mean_size": 6.9}, "PBEsol against r²SCAN+rVV10": {"on_each_member's_sign": {"agree": 3, "disagree": 0}, "on_each_pair's_order": {"agree": 3, "disagree": 0}, "mean_difference": 0.123, "mean_absolute_difference_as_percent_of_the_mean_size": 20.2, "mean_absolute_difference_in_changes_between_members_as_percent_of_their_mean_size": 18.9}, "LDA against r²SCAN+rVV10": {"on_each_member's_sign": {"agree": 3, "disagree": 0}, "on_each_pair's_order": {"agree": 3, "disagree": 0}, "mean_difference": 0.16, "mean_absolute_difference_as_percent_of_the_mean_size": 37.7, "mean_absolute_difference_in_changes_between_members_as_percent_of_their_mean_size": 33.2}}}, {"quantity": "the wurtzite phase's d33 with its plane clamped, in pm/V", "methods_and_checks": [{"for": ["AlN", "Al0.67Sc0.33N"], "about": "DFT, for one domain at 0 K, from structures that the learned potential PET-MAD proposed. Each functional has its own relaxations. Against measurements, the constants d of stress-free cells in r²SCAN+rVV10 had errors of −22 to +28% (9 values) in AlN and its alloys."}, {"for": ["GaN"], "about": "DFT, for one domain at 0 K, from structures that the learned potential PET-MAD proposed. Each functional has its own relaxations. This quantity wasn't checked against measurements in GaN."}], "members": [{"member": "AlN", "r²SCAN+rVV10": 1.81, "r²SCAN": 1.45, "PBEsol": 2.62, "LDA": 2.73}, {"member": "GaN", "r²SCAN+rVV10": -0.1, "r²SCAN": -0.12, "PBEsol": -0.37, "LDA": -0.88}, {"member": "Al0.67Sc0.33N", "r²SCAN+rVV10": 9.41, "r²SCAN": 8.79, "PBEsol": 11.26, "LDA": 11.91}], "agreement": {"margin": 0.05, "all methods": {"on_each_member's_sign": {"agree": 3, "disagree": 0}, "on_each_pair's_order": {"agree": 3, "disagree": 0}}, "r²SCAN against r²SCAN+rVV10": {"on_each_member's_sign": {"agree": 3, "disagree": 0}, "on_each_pair's_order": {"agree": 3, "disagree": 0}, "mean_difference": -0.333, "mean_absolute_difference_as_percent_of_the_mean_size": 8.8, "mean_absolute_difference_in_changes_between_members_as_percent_of_their_mean_size": 6.3}, "PBEsol against r²SCAN+rVV10": {"on_each_member's_sign": {"agree": 3, "disagree": 0}, "on_each_pair's_order": {"agree": 3, "disagree": 0}, "mean_difference": 0.797, "mean_absolute_difference_as_percent_of_the_mean_size": 25.9, "mean_absolute_difference_in_changes_between_members_as_percent_of_their_mean_size": 22.3}, "LDA against r²SCAN+rVV10": {"on_each_member's_sign": {"agree": 3, "disagree": 0}, "on_each_pair's_order": {"agree": 3, "disagree": 0}, "mean_difference": 0.88, "mean_absolute_difference_as_percent_of_the_mean_size": 37.1, "mean_absolute_difference_in_changes_between_members_as_percent_of_their_mean_size": 34.5}}}, {"quantity": "the wurtzite phase's thickness coupling kt², in %", "methods_and_checks": [{"for": ["AlN", "Al0.67Sc0.33N"], "about": "DFT, for one domain at 0 K, from structures that the learned potential PET-MAD proposed. Each functional has its own relaxations. Against measurements, the coupling of stress-free cells in r²SCAN+rVV10 had errors of −4 to +94% (7 values) in AlN and its alloys."}, {"for": ["GaN"], "about": "DFT, for one domain at 0 K, from structures that the learned potential PET-MAD proposed. Each functional has its own relaxations. This quantity wasn't checked against measurements in GaN."}], "members": [{"member": "AlN", "r²SCAN+rVV10": 1.5, "r²SCAN": 0.9, "PBEsol": 2.9, "LDA": 3.4}, {"member": "GaN", "r²SCAN+rVV10": 0.0, "r²SCAN": 0.0, "PBEsol": 0.0, "LDA": 0.3}, {"member": "Al0.67Sc0.33N", "r²SCAN+rVV10": 12.5, "r²SCAN": 11.1, "PBEsol": 14.6, "LDA": 16.7}], "agreement": {"margin": 0.15, "all methods": {"on_each_member's_sign": {"agree": 2, "disagree": 0, "too_close_to_tell": 1}, "on_each_pair's_order": {"agree": 3, "disagree": 0}}, "r²SCAN against r²SCAN+rVV10": {"on_each_member's_sign": {"agree": 2, "disagree": 0, "too_close_to_tell": 1}, "on_each_pair's_order": {"agree": 3, "disagree": 0}, "mean_difference": -0.667, "mean_absolute_difference_as_percent_of_the_mean_size": 14.3, "mean_absolute_difference_in_changes_between_members_as_percent_of_their_mean_size": 11.2}, "PBEsol against r²SCAN+rVV10": {"on_each_member's_sign": {"agree": 2, "disagree": 0, "too_close_to_tell": 1}, "on_each_pair's_order": {"agree": 3, "disagree": 0}, "mean_difference": 1.17, "mean_absolute_difference_as_percent_of_the_mean_size": 25.0, "mean_absolute_difference_in_changes_between_members_as_percent_of_their_mean_size": 16.8}, "LDA against r²SCAN+rVV10": {"on_each_member's_sign": {"agree": 2, "disagree": 0, "too_close_to_tell": 1}, "on_each_pair's_order": {"agree": 3, "disagree": 0}, "mean_difference": 2.13, "mean_absolute_difference_as_percent_of_the_mean_size": 45.7, "mean_absolute_difference_in_changes_between_members_as_percent_of_their_mean_size": 31.2}}}, {"quantity": "the wurtzite phase's C33, in GPa", "methods_and_checks": [{"for": ["AlN", "Al0.67Sc0.33N"], "about": "DFT, for one domain at 0 K, from structures that the learned potential PET-MAD proposed. Each functional has its own relaxations. Against measurements, the stiffness of stress-free cells in r²SCAN+rVV10 had errors of −16 to +14% (19 values) in AlN and its alloys."}, {"for": ["GaN"], "about": "DFT, for one domain at 0 K, from structures that the learned potential PET-MAD proposed. Each functional has its own relaxations. Against measurements, the stiffness of stress-free cells in r²SCAN+rVV10 had errors of −2 to +5% (5 values) in GaN."}], "members": [{"member": "AlN", "r²SCAN+rVV10": 417.0, "r²SCAN": 406.0, "PBEsol": 401.0, "LDA": 423.0}, {"member": "GaN", "r²SCAN+rVV10": 423.0, "r²SCAN": 421.0, "PBEsol": 394.0, "LDA": 399.0}, {"member": "Al0.67Sc0.33N", "r²SCAN+rVV10": 227.0, "r²SCAN": 228.0, "PBEsol": 205.0, "LDA": 210.0}], "agreement": {"margin": 1.5, "all methods": {"on_each_member's_sign": {"agree": 3, "disagree": 0}, "on_each_pair's_order": {"agree": 2, "disagree": 1}}, "r²SCAN against r²SCAN+rVV10": {"on_each_member's_sign": {"agree": 3, "disagree": 0}, "on_each_pair's_order": {"agree": 3, "disagree": 0}, "mean_difference": -4.0, "mean_absolute_difference_as_percent_of_the_mean_size": 1.3, "mean_absolute_difference_in_changes_between_members_as_percent_of_their_mean_size": 6.1}, "PBEsol against r²SCAN+rVV10": {"on_each_member's_sign": {"agree": 3, "disagree": 0}, "on_each_pair's_order": {"agree": 2, "disagree": 1}, "mean_difference": -22.3, "mean_absolute_difference_as_percent_of_the_mean_size": 6.3, "mean_absolute_difference_in_changes_between_members_as_percent_of_their_mean_size": 6.6}, "LDA against r²SCAN+rVV10": {"on_each_member's_sign": {"agree": 3, "disagree": 0}, "on_each_pair's_order": {"agree": 2, "disagree": 1}, "mean_difference": -11.7, "mean_absolute_difference_as_percent_of_the_mean_size": 4.4, "mean_absolute_difference_in_changes_between_members_as_percent_of_their_mean_size": 15.3}}}]}